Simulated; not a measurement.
{"formula": "HoAlTeO6", "space_group": "P-31c", "property": "relaxed structure and formation energy", "method": {"name": "r²SCAN", "program": "our DFT code", "known_error": "On compounds of trivalent lanthanides with 4f in the core in our tests, it missed measured volumes by 1.5% and five formation enthalpies by 0.1 eV per atom on average. Its competing phases and elements may have used any of our builds. Put on one zero, their energies agreed within 0.13 meV per atom in nine of ten, but about one magnetic run in fifty ended in another state."}, "notes": ["A learned potential took the relaxation's first steps, and DFT finished it. No distortion of lower symmetry was looked for, except any that an order of spins or orbitals brings, so the crystal may be unstable against one.", "The values with spin–orbit coupling rest on a further run, with no atom moved. All the others leave it out. In our tests on six compounds, our DFT code and VASP differed by 0.01 eV per atom on average in the coupling's effect on the formation energy.", "The hull is built from a list of measured and predicted phases of these elements, in the same method. Most of those were relaxed by a learned potential and then loosely by DFT, which in a few left the potential's cell as it was.", "Our list of phases has no other structure of this formula, so none was compared.", "Ho is calculated as trivalent, with its 4f electrons held in the core, so their moment and levels are left out. Its PAW file is pslibrary's, regenerated with an added f projector that was set by agreement with VASP.", "Holding 4f in the core leaves false steps in formation energy from one lanthanide to the next. In our tests against measurement, and relative to La₂O₃, the sesquioxides in plain r²SCAN are bound too weakly by 0.4 eV for each Pr, 0.25 for Nd and 0.1 for Sm, and too strongly by up to 0.1 for Tb to Er and 0.2 for Tm. Gd's and Lu's, with 4f in the valence, are 0.15 and 0.2 too weak on that scale. The steps are smaller in alloys. The energy above the hull mostly cancels these steps. A frozen 4f shell overstates the lanthanides' contraction. In our r²SCAN tests against measured cells, insulators' volumes were typically 2% too large with Pr or Nd and 1 to 2% too small with Dy to Tm, against 0.5% too large with Y, La or Lu.", "The gap in r²SCAN is usually too narrow, but the 4f levels that are left out, above all Pr's and Tb's, can really lie inside a wide gap, and make the real one narrower still.", "Its values with spin–orbit coupling are our DFT code's without it, plus the changes that VASP finds in r²SCAN, since our DFT code can't add it with our PAW files that hold 4f electrons in the core."], "values": {"formation_energy_eV_per_atom": -2.609, "energy_above_hull_meV_per_atom": 0, "band_gap_eV": 4.43, "gap_is_direct": false, "least_direct_gap_eV": 4.51, "density_g_per_cm3": 6.53, "volume_Å3_per_atom": 11.73, "magnetic_order_without_4f_moments": "none", "formation_energy_with_spin_orbit_eV_per_atom": -2.599, "band_gap_with_spin_orbit_eV": 4.43, "least_direct_gap_with_spin_orbit_eV": 4.51, "dimensions_of_bonding": 3, "is_polar": false, "nearest_neighbours_Å": {"Al–O": 1.91, "Te–O": 1.92, "Ho–O": 2.28}, "neighbours": {"Ho": "6 O at 2.28 Å [HoO₆ octahedron]", "Al": "6 O at 1.91 Å [AlO₆ octahedron, angles 82 to 94°]", "Te": "6 O at 1.92 Å [TeO₆ octahedron, angles 82 to 94°]", "O": "1 Al at 1.91 Å, 1 Te at 1.92 Å (Al–O–Te 98°) and 1 Ho at 2.28 Å"}, "shortest_distances_of_other_pairs_Å": {"Ho–Al": 3.78}, "lowest_mixture_of_other_formulas": [{"formula": "Al2TeO6", "space_group": "P4_2/mnm", "share_of_atoms": 0.5, "formation_energy_eV_per_atom": -2.38, "structure_is_by_analogy": true}, {"formula": "Ho2TeO6", "space_group": "P2_12_12_1", "share_of_atoms": 0.5, "formation_energy_eV_per_atom": -2.826, "structure_is_from": "the Materials Project"}], "energy_above_that_mixture_meV_per_atom": -6}, "structure": {"cell": {"a": 5.01, "c": 9.716}, "sites": [["Ho", "2b", 0, 0, 0], ["Al", "2c", "1/3", "2/3", 0.25], ["Te", "2d", "2/3", "1/3", 0.25], ["O", "12i", 0.002, 0.3653, 0.1414]], "relaxed_in": "r²SCAN", "before_relaxation": {"source": "a calculated one from the Alexandria database", "space_group": "P-31c", "cell": {"a": 5.064, "c": 9.811}, "sites": [["Ho", "2b", 0, 0, 0], ["Al", "2c", "1/3", "2/3", 0.25], ["Te", "2d", "2/3", "1/3", 0.25], ["O", "12i", 0.0032, 0.3657, 0.141]]}}, "notes_on_the_results": {"notes": ["Through its 6 O, Ho shares corners with 6 Al and 6 Te. Through its 6 O, Al shares edges with 3 Te, and corners with 6 Ho. Through its 6 O, Te shares edges with 3 Al, and corners with 6 Ho.", "The formation energy is relative to hcp Ho (taken without spin, though weak 5d moments would lower that metal by about 20 meV per atom in r²SCAN with 4f frozen), fcc Al, trigonal Te and O₂ molecules.", "The relaxed crystal is itself among the listed phases, one from Alexandria.", "No moments survive from a start with parallel spins.", "The band gap is indirect, from a point near k = (0.21, 0.17, 0.07) to Γ. The least direct gap lies at Γ. Here k is in the reciprocal axes of the conventional cell.", "In VASP's r²SCAN, the gap with spin–orbit coupling is 4.41 eV, against 4.41 eV without it."]}, "run_times": {"relaxation_and_ground_state": ["The learned potential PET-OMat, first guess at the structure, which DFT may not use (18 atoms): 9 s on 4 vCPUs (AMD EPYC).", "Our DFT code, r²SCAN single point, 2 runs (18 atoms): 18 s (48 k-points, spin-polarised) and 26 s (256 k-points) on 4 vCPUs (Intel Xeon).", "Our DFT code, r²SCAN relaxation (18 atoms, 48 k-points, 4 steps): 18 s on 4 vCPUs (Intel Xeon).", "Our DFT code, r²SCAN single point with band energies, 2 runs (18 atoms, 48 k-points): 18 s (bands at 24 k-points) and 22 s (bands at 51 k-points) on 4 vCPUs (Intel Xeon)."]}}